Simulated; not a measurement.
{"formula": "Fr2LaInBr6", "space_group": "Fm-3m", "property": "refractive index and optical absorption", "method": {"name": "r²SCAN+rVV10 by independent particles, moved to HSE06's gap, without excitons, local fields, phonons or spin–orbit coupling", "program": "dft", "known_error": "In our tests on 54 crystals with direct gaps over 1.2 eV, it missed the refractive index measured below the gap by 3% on average, while Abbe numbers were about a quarter too high, and absorption near the edge was often only half the measured."}, "notes": ["r²SCAN+rVV10 misplaces the f levels of La, so the transitions from or to them are unreliable.", "The onsets share the error of HSE06's gap. In our tests on 31 oxides and halides of Zn, Cd, Ga, In, Ge, Sn or Sb, HSE06's gap was nearly always narrower than the measured one, by 0.55 eV on average.", "The remaining notes are on the crystal's structure and ground state.", "Nearly all the compounds of Fr from which the hull is built are copies of like elements' compounds, so a missing competing phase is likelier than usual.", "The gap of a halide in r²SCAN+rVV10 is typically 25 to 35% too narrow, by our tests."], "structure": {"cell": {"a": 12.003}, "sites": [["Fr", "8c", 0.25, 0.25, 0.25], ["La", "4a", 0, 0, 0], ["In", "4b", 0.5, 0.5, 0.5], ["Br", "24e", 0.2421, 0, 0]], "relaxed_in": "r²SCAN+rVV10", "starting_structure": "a guess, made by putting other elements into a known structure and scaling its cell"}, "values": {"refractive_index_at_long_wavelengths": 1.86, "electronic_permittivity": 3.45, "refractive_index_at_589_nm": 1.93, "abbe_number": 16, "onset_of_direct_absorption_at_1_per_μm_eV": 3.47, "onset_above_band_gap_eV": 0.16, "onset_of_direct_absorption_at_10_per_μm_eV": 3.68, "direct_absorption_at_589_nm_per_μm": 0, "efficiency_of_an_ideal_solar_cell_0.5_μm_thick_by_direct_absorption_percent": 1.3}, "ground_state": {"method": "r²SCAN+rVV10", "program": "dft", "energy_above_hull_meV_per_atom": 63, "magnetic_order": "none"}, "notes_on_the_results": {"notes": ["Every transition is moved up by 0.53 eV, which makes the least direct gap 3.37 eV, as in HSE06. The band gap in HSE06 is 3.31 eV, and without phonons nothing is absorbed between the two.", "The transition across r²SCAN+rVV10's least direct gap, at L, is forbidden or nearly so: its Kane energy 2|p|²/m is under 0.01 eV. The first transition at that point whose mean Kane energy is 1 eV or more lies 0.35 eV higher.", "Up to 10 eV, the mean ε₂, smoothed by 0.1 eV, has 5 peaks, of which the lowest in energy and the most prominent are 1.5 at 3.8 eV, 3.3 at 4.7 eV, 4.9 at 6.2 eV and 3.9 at 7.2 eV."]}, "run_times": {"this_property": ["HSE06 single point with band energies (10 atoms, 3×3×3 k-mesh, bands at 3 k-points): 20 s on 32 vCPUs (Intel Xeon).", "r²SCAN+rVV10 single point with independent-particle optics, 2 runs (10 atoms, 4×4×4 k-mesh): 47 s (1 k-point for the optics, 40 empty bands) and 4.7 min (84 empty bands, k·p interpolation between the k-points) on 4 vCPUs (Intel Xeon).", "Together these used 33 vCPU-minutes."]}}